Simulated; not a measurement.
{"formula": "PrPt3B", "space_group": "P4mm", "property": "Seebeck coefficient against doping and temperature", "of": {"carriers": "holes"}, "method": {"name": "Boltzmann equation at a constant relaxation time, on r²SCAN's bands with spin–orbit coupling", "program": "VASP 6.6.1 and BoltzTraP2 26.3.1", "known_error": "In our tests on six undoped semimetals at 300 K, it had the wrong sign in four, and missed the measured coefficients by 9 to 177 μV/K. In later tests with our DFT code on ScAs and WSi₂, whose bands overlap by over 1 eV, it had the right signs, and missed their small coefficients by up to 7 μV/K. Our only test on a doped crystal whose bands overlap by over 0.1 eV in r²SCAN was Cu₃SbSe₄, which is really a semiconductor, and there it missed measured coefficients by up to 340 μV/K."}, "notes": ["The bands are VASP's, with its own PAW files, since our DFT code can't give spin–orbit coupling with the PAW files that we made to hold 4f in the core. So their gap without the coupling can differ from the ground state's.", "Each mass is that of one parabolic band with as many holes and the same conductivity or Seebeck coefficient. Those are of the holes alone, and count the undoped crystal's own among them.", "The values without an axis are for grains of all orientations side by side.", "While one sign of carrier conducts, the coefficient depends on how the relaxation time changes with energy, and not on its length. The second set of values has scattering in proportion to the density of states, which in doped crystals missed measurements by more, nearly always falling short, and sometimes had the wrong sign. Among undoped semimetals it had the measured sign in CoSi, NbP, NbAs, TaAs and ScAs, but on r²SCAN's bands not in Fe₂VAl.", "Doping only moves the Fermi level in the static crystal's bands, which is crude at 10²¹ per cm³. Phonon drag and polarons are left out, and whether the crystal can be so doped or so heated isn't calculated.", "The remaining notes are on the crystal's structure and ground state.", "Pr is calculated as trivalent, with its 4f electrons held in the core, so their moment and levels are left out. Its PAW file is pslibrary's, regenerated with an added f projector that was set by agreement with VASP.", "The ground state's values with spin–orbit coupling are our DFT code's without it, plus the changes that VASP finds in r²SCAN, since our DFT code can't add it with our PAW files that hold 4f electrons in the core."], "caution": "Some of these results are doubtful; see the notes after them.", "structure": {"cell": {"a": 4.036, "c": 5.092}, "sites": [["Pr", "1a", 0, 0, 0], ["Pt", "1b", 0.5, 0.5, 0.116], ["Pt", "2c", 0.5, 0, 0.5165], ["B", "1b", 0.5, 0.5, 0.7028]], "relaxed_in": "r²SCAN", "starting_structure": "a measured one from the Crystallography Open Database"}, "values": {"net_doping_per_cm3": [1e+18, 1e+19, 1e+20, 1e+21], "seebeck_coefficient_microvolt_per_K": {"300 K": [-2, -2, -2, 0], "600 K": [-4, -3, -3, 0], "900 K": [-4, -4, -4, 2]}, "seebeck_coefficient_with_scattering_by_density_of_states_microvolt_per_K": {"300 K": [5, 5, 5, 2], "600 K": [8, 8, 8, 0], "900 K": [11, 11, 10, -3]}, "seebeck_coefficient_by_axis_microvolt_per_K": {"a": {"300 K": [0, 0, 0, 1], "600 K": [0, 0, 0, 2], "900 K": [1, 1, 1, 5]}, "c": {"300 K": [-6, -5, -5, -2], "600 K": [-10, -10, -9, -3], "900 K": [-13, -13, -12, -3]}}, "conductivity_over_relaxation_time_1e18_per_ohm_m_s": {"300 K": [280, 280, 280, 270], "600 K": [280, 280, 280, 280], "900 K": [280, 280, 280, 280]}, "conductivity_over_relaxation_time_by_axis_1e18_per_ohm_m_s": {"a": {"300 K": [270, 270, 270, 270], "600 K": [270, 270, 270, 270], "900 K": [270, 270, 270, 270]}, "c": {"300 K": [300, 300, 300, 280], "600 K": [300, 300, 300, 280], "900 K": [310, 310, 300, 290]}}, "undoped_seebeck_coefficient_microvolt_per_K": {"300 K": -2, "600 K": -4, "900 K": -4}, "undoped_seebeck_coefficient_with_scattering_by_density_of_states_microvolt_per_K": {"300 K": 5, "600 K": 8, "900 K": 11}, "undoped_seebeck_coefficient_by_axis_microvolt_per_K": {"a": {"300 K": 0, "600 K": 0, "900 K": 1}, "c": {"300 K": -6, "600 K": -10, "900 K": -13}}, "undoped_conductivity_over_relaxation_time_1e18_per_ohm_m_s": {"300 K": 280, "600 K": 280, "900 K": 280}, "undoped_conductivity_over_relaxation_time_by_axis_1e18_per_ohm_m_s": {"a": {"300 K": 270, "600 K": 270, "900 K": 270}, "c": {"300 K": 300, "600 K": 300, "900 K": 310}}, "undoped_carriers_of_each_sign_per_cm3": {"300 K": 1.9e+21, "600 K": 1.9e+21, "900 K": 1.9e+21}, "fermi_level_below_the_valence_band_top_eV": {"300 K": [1.08, 1.08, 1.09, 1.21], "600 K": [1.08, 1.08, 1.09, 1.21], "900 K": [1.08, 1.08, 1.1, 1.21]}, "conductivity_mass_in_electron_masses": {"300 K": [0.41, 0.41, 0.41, 0.43], "600 K": [0.41, 0.41, 0.42, 0.43], "900 K": [0.42, 0.42, 0.42, 0.44]}, "seebeck_mass_in_electron_masses": {"300 K": [0.53, 0.53, 0.53, 0.53], "600 K": [0.52, 0.52, 0.53, 0.58], "900 K": [0.55, 0.55, 0.55, 0.65]}, "highest_power_factor_over_relaxation_time_1e10_W_per_m_K2_s": {"600 K": 0.0066, "900 K": 0.12}, "doping_at_that_power_factor_per_cm3": {"600 K": 1e+21, "900 K": 1e+21}, "seebeck_coefficient_at_that_power_factor_microvolt_per_K": {"600 K": 0, "900 K": 2}, "overlap_of_these_bands_eV": 2.07}, "ground_state": {"method": "r²SCAN", "program": "our DFT code", "energy_above_hull_meV_per_atom": 0, "magnetic_order_without_4f_moments": "none"}, "notes_on_the_results": {"notes": ["The undoped crystal's own electrons and holes change the coefficient by 10 μV/K or more up to 10²¹ per cm³ at 300 K, up to 10²¹ at 600 K and up to 10²¹ at 900 K, and the second set's often at heavier doping and lower temperature too. Those values, of which some even have their sign reversed, hang on the overlap, and on giving electrons and holes the same relaxation time. r²SCAN can close a real gap. In our DFT code and without spin–orbit coupling, HSE06 gives these bands no gap.", "The bands have an overlap of 2.07 eV, against an overlap of 2.22 eV without spin–orbit coupling. A narrow gap or an overlap can change much with the method, and these results with it. The 4f electrons of Pr are held in the core. That leaves out their moments, which would scatter the carriers, and their levels, which may lie in the gap and trap them.", "Within 0.3 eV of their top, the valence bands have maxima at Z (one valley, 0.01 eV lower). Valleys with a barrier of under 15 meV between them count as one.", "BoltzTraP2 interpolated the bands from 803 k-points that symmetry leaves distinct, and misses further points in and around the overlap by about 7 meV.", "If the real crystal has a gap, even HSE06 may leave it too narrow or closed, since the structure was relaxed without one, which can move the bonds that set it.", "The undoped values hang on the overlap, and the coefficient above all on the assumption that electrons and holes have the same relaxation time. At 300, 600 and 900 K the two sets disagree even in its sign, so the bands alone don't settle it.", "The highest power factor is sought among the dopings of 10¹⁷ to 10²¹ per cm³ that give the coefficient the carriers' own sign, and leave the Fermi level within 0.5 eV of the overlap. At 600 and 900 K it is still rising at one of those limits. At 300 K there is no such doping. At 600 and 900 K its coefficient is under 100 μV/K in size, so the carriers' own conduction of heat would leave a poor thermoelectric."]}, "run_times": {"this_property": ["VASP, r²SCAN single point, 2 runs (5 atoms): 15 s (64 k-points, light settings) and 57 s (588 k-points) on 4 vCPUs (AMD EPYC).", "VASP, r²SCAN single point with band energies (5 atoms, 490 k-points, bands at 153 k-points): 2.4 min on 4 vCPUs (AMD EPYC).", "VASP, r²SCAN+SOC single point with band energies, 4 runs (5 atoms, 600 k-points): from 12 min (bands at 60 k-points) to 26 min (bands at 248 k-points) on 16 vCPUs (AMD EPYC), summing to 76 min.", "BoltzTraP2, band interpolation and Boltzmann transport (5 atoms, 18 bands, 803 irreducible k-points): 39 s on 4 vCPUs (Intel Xeon).", "BoltzTraP2, band interpolation and search for valleys (5 atoms, 18 bands, 803 irreducible k-points): 32 s on 4 vCPUs (Intel Xeon).", "Together these used 21 vCPU-hours."]}}